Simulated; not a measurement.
{"formula": "Sr2CaBi2", "space_group": "P-3m1", "property": "relaxed structure and formation energy", "method": {"name": "r²SCAN+rVV10", "program": "dft", "known_error": "On compounds with a large volume per atom in our tests, it missed measured formation enthalpies by 0.06 eV per atom and volumes by 1.7% on average. Its competing phases and elements may have used one too. Put on one zero, their energies agreed within 0.13 meV per atom in nine of ten, but about one magnetic run in fifty ended in another state."}, "notes": ["A learned potential took the relaxation's first steps, and DFT finished it. No distortion of lower symmetry was looked for, except any that an order of spins or orbitals brings, so the crystal may be unstable against one.", "The values with spin–orbit coupling rest on a further run, with no atom moved. All the others leave it out. In our tests on four compounds of Pb, formation energies lay 0.12 eV per atom below measured enthalpies on average without the coupling, and 0.03 below with it.", "The hull is built from a list of measured and predicted phases of these elements, in the same method. Most of those were relaxed by a learned potential and then loosely by DFT, which in a few left the potential's cell as it was.", "Without spin–orbit coupling, which lowers free atoms of Tl, Pb, Bi and Po, the cohesive energy is too high.", "The formation energy is relative to fcc Sr (ferromagnetic in r²SCAN+rVV10, unlike the real metal; the moments lower that metal by about 8 meV per Sr atom), fcc Ca and rhombohedral Bi.", "Our list of phases has no other structure of this formula, so none was compared.", "Its two gaps alone don't show whether spin–orbit coupling has inverted the bands.", "Without spin–orbit coupling, the gap in r²SCAN+rVV10 of a compound of Pb, Bi or Po can be far wider than the real one, as it is in PbTe and Bi₂Te₃.", "With spin–orbit coupling a gap in r²SCAN+rVV10 is usually too narrow, unless the bands are inverted, so it needn't be nearer the real one than the gap without."], "caution": "Some of these results are doubtful; see the notes after them.", "structure": {"cell": {"a": 5.554, "c": 7.14}, "sites": [["Sr", "2d", "1/3", "2/3", 0.3107], ["Ca", "1a", 0, 0, 0], ["Bi", "2d", "1/3", "2/3", 0.7955]], "relaxed_in": "r²SCAN+rVV10", "before_relaxation": {"source": "a guess, made by putting other elements into another crystal's structure, and relaxing or resizing it with learned potentials", "space_group": "P-3m1", "cell": {"a": 5.576, "c": 7.216}, "sites": [["Sr", "2d", "1/3", "2/3", 0.3114], ["Ca", "1a", 0, 0, 0], ["Bi", "2d", "1/3", "2/3", 0.7959]]}}, "values": {"formation_energy_eV_per_atom": -1.038, "energy_above_hull_meV_per_atom": 64, "cohesive_energy_eV_per_atom": 3.28, "band_gap_eV": 0.53, "gap_is_direct": true, "least_direct_gap_eV": 0.53, "density_g_per_cm3": 5.51, "volume_Å3_per_atom": 38.15, "magnetic_order": "none", "formation_energy_with_spin_orbit_eV_per_atom": -1.018, "band_gap_with_spin_orbit_eV": 0.36, "least_direct_gap_with_spin_orbit_eV": 0.36, "dimensions_of_bonding": 3, "is_polar": false, "nearest_neighbours_Å": {"Sr–Bi": 3.3, "Ca–Bi": 3.52}, "neighbours": {"Sr": "5 Bi (3 at 3.30, 1 at 3.46 and 1 at 3.68 Å), 3 Ca at 3.90 Å and 3 Sr at 4.19 Å", "Ca": "6 Bi at 3.52 Å and 6 Sr at 3.90 Å", "Bi": "5 Sr (3 at 3.30, 1 at 3.46 and 1 at 3.68 Å) and 3 Ca at 3.52 Å"}, "lowest_mixture_of_other_formulas": [{"formula": "Sr3Bi2", "space_group": "R-3", "share_of_atoms": 0.5, "formation_energy_eV_per_atom": -1.116, "structure_is_by_analogy": true}, {"formula": "SrCa2Bi2", "space_group": "P-3m1", "share_of_atoms": 0.5, "formation_energy_eV_per_atom": -1.088, "structure_is_by_analogy": true}], "energy_above_that_mixture_meV_per_atom": 64}, "notes_on_the_results": {"notes": ["With a gap as narrow as this crystal's, r²SCAN+rVV10 can put the wrong valley lowest, as it does in Ge.", "The relaxed crystal is itself among the listed phases, one built by analogy with a form of CaMg₂Bi₂.", "No moments survive from a start with parallel spins.", "The band gap is direct, at Γ."]}, "run_times": {"relaxation_and_ground_state": ["The learned potential PET-MAD, first guess at the structure, which DFT may not use (5 atoms): 12 s on 4 vCPUs (AMD EPYC).", "r²SCAN+rVV10 single point, 2 runs (5 atoms): 7 s (100 k-points) and 10 s (4×4×4 k-mesh, spin-polarised) on 4 vCPUs (AMD EPYC).", "r²SCAN+rVV10 relaxation (5 atoms, 108 k-points, 5 steps): 10 s on 4 vCPUs (AMD EPYC).", "r²SCAN+rVV10 relaxation (5 atoms, 288 k-points, 2 steps): 8 s on 16 vCPUs (AMD EPYC).", "r²SCAN+rVV10 single point with band energies, 2 runs (5 atoms, 144 k-points): 8 s (bands at 5 k-points) and 16 s (bands at 104 k-points) on 4 vCPUs (AMD EPYC).", "r²SCAN+rVV10+SOC single point with band energies, 2 runs (5 atoms, 100 k-points): 7 s (bands at 9 k-points) and 8 s (with a search for the band edges over many further k-points) on 16 vCPUs (AMD EPYC).", "Together these used 10 vCPU-minutes."]}}